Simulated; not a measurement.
{"formula": "YSe", "space_group": "Fm-3m", "property": "barrier to an atom's migration", "of": {"atom": "Se", "mechanism": "interstitial", "path": "the easiest"}, "method": {"name": "r²SCAN in a supercell, on paths from nudged elastic bands in the learned potential PET-MAD", "program": "The DFT code, with UPET 0.3.1 and ASE 3.30 for the paths", "known_error": ""}, "notes": ["The barrier is the least energy, above the lowest form of one isolated interstitial, at which the hops that were found join into an endless path. The energy to make the interstitial, its binding to other defects, and zero-point motion are left out.", "The supercell has 54 atoms and repeats every 12.2 Å, with the crystal's lattice held. The interstitial is neutral, since the crystal is a metal.", "The potential's own figures and the hops' lengths come from structures that the learned potential PET-MAD relaxed and DFT didn't. The potential was trained on r²SCAN.", "The search follows a limited number of forms and hops, and can miss a lower path.", "Fixed settings of the search for hops, unless a run says otherwise: BFGS relaxes the defect's forms to 0.015 eV/Å or for 150 steps, whichever comes first. Each hop is first relaxed halfway along, in up to 5 of the roomiest ways past the atoms in between. Only hops that may bear on a barrier, and a few more, get a band, by one of those ways. Another way gets one only if its middle lies below that band's top, so a lower way can be missed. A band starts with 5 to 9 images between its ends, and has springs of 1 eV/Å² and the improved tangent. FIRE moves it to 0.3 eV/Å or for 25 steps, and then, with its top image climbing and looser limits for the others, to 0.04 eV/Å or for 80 steps. A band that passes a resting place is split there. A top image that hasn't settled is then moved on its own, by BFGS. A hop is given up if its ends relax to other places, if over 0.12 eV/Å is left on its top image, or if an atom jumps over 2.2 Å between images. In a larger cell BFGS relaxes each form and saddle to 0.01 eV/Å or for 110 steps, with a saddle kept from moving along its unstable mode, or along its band if none is found. It counts as lost there if its fastest atom's distance to one of its 4 nearest neighbours changes by over 0.3 Å. Any band still running 120 minutes into the search is stopped, and so is any relaxation at 180 minutes.", "Fixed settings of the denser bands in PET-MAD: up to 12 hops that still have no saddle, and may decide the easiest path or the barrier that was asked for, get such bands from two starts, and keep the lower. Those have 7 to 35 images between their ends, whatever number the run has set, and springs of 5 eV/Å². FIRE moves them whole for up to 250 steps, and only then do their top images climb, by BFGS. They are given up 220 minutes into the search, and in this potential the search's other two limits on time are 180 minutes longer than usual.", "Fixed settings of DFT's correction of a hop: it takes up to 10 quasi-Newton steps, which start from the potential's force constants and move no atom over 0.2 Å. They end once the next is predicted to change the energy by under 0.02 eV, or 0.06 after the last that is allowed, and that change is added. A saddle whose first forces reach 0.15 eV/Å (rms) is also tested by a step off it, if any step is left."], "values": {"barrier_eV": 0.3, "path_crosses_the_crystal": "in all three directions", "hops_calculated_in_DFT": [{"between": "form A and form B", "atoms_move_by_Å": [1.44, 1.03], "saddle_above_the_lowest_form_eV": 0.3}], "energy_above_the_lowest_form_eV": {"form A": 0.0, "form B": 0.3}, "neighbours_of_the_atom_that_moves_farthest": {"at_the_limiting_saddle": "3 Y at 2.67 Å and 4 Se at 2.89 to 3.28 Å", "nearest_other_atom_there": "Y at 3.32 Å", "nearest_Y_there_had_they_not_moved": "2.39 Å", "nearest_Y_when_it_is_on_its_lattice_site": "6 at 2.88 Å"}, "by_the_learned_potential_alone": {"barrier_without_size_correction_eV": 0.13, "energies_along_the_limiting_hop_without_size_correction_eV": [0.0, 0.01, 0.03, 0.04, 0.08, 0.13, 0.1], "limiting_hop_bows_by_Å": 0.0}}, "structure": {"cell": {"a": 5.76}, "sites": [["Y", "4a", 0, 0, 0], ["Se", "4b", 0.5, 0.5, 0.5]], "relaxed_in": "r²SCAN", "starting_structure": "a measured one from the Crystallography Open Database"}, "ground_state": {"method": "r²SCAN", "program": "dft", "energy_above_hull_meV_per_atom": 0, "magnetic_order": "none"}, "notes_on_the_results": {"notes": ["As the potential relaxes it in this supercell, without DFT, the interstitial can rest in several forms. Form A is at (0.25, 0.25, 0.25), with 4 Y at 2.66 Å and 4 Se at 2.93 Å. Form B, which is 0.10 eV higher, is a pair of Se atoms 2.90 Å apart, in place of one on a site of Se. Form C, which is 0.79 eV higher, is a pair of Se atoms 2.69 Å apart, in place of one on a site of Se.", "The barrier isn't corrected for the strain between the defect and its periodic copies, which is often worth 0.1 eV. The potential's correction, from a cell of 324 atoms (21.2 Å), wasn't applied, since it would cancel over half of the barrier: it is −0.18 eV. With the larger cell's energies, the potential's own barrier would go from 0.13 to 0.08 eV. No elastic band was run there, and its forms and saddles were only relaxed again, so one of them may have turned into another.", "On the potential's interstitial and saddle, r²SCAN found forces of 0.12 eV/Å (rms). Relaxing them in r²SCAN moved atoms by up to 0.15 Å. That took 1 step for the interstitial and 1 step for the saddle.", "Of 5 candidate hops, the potential has a finished band for 1. The search dropped 3 of the 5 beforehand, for lying over about 5 eV halfway or for sliding to another resting place. Those with no finished band include one from form B to form C, in which the interstitial only turns in place, 2 atoms moving by 0.83 and 0.82 Å, whose roughly relaxed middle lies at 0.15 eV (though its saddle is probably over 0.79).", "In the supercell the potential has 0.13 eV for the saddle that limits its own easiest path, and on the same structures, with no atom moved, a second potential, PET-OMat, has 0.14 eV."]}, "run_times": {"this_property": ["The learned potential PET-MAD, relaxations and nudged elastic bands for an interstitial's hops, then single points of the smaller cell in PET-OMat (55 atoms, at least 1 path, minima and saddles relaxed again with 325 atoms): 94 s on 16 vCPUs (AMD EPYC).", "The learned potential PET-MAD, finite-difference Hessian to precondition DFT's steps, 3 runs (55 atoms): 35 to 40 s each on 4 vCPUs (AMD EPYC), summing to 1.9 min.", "r²SCAN single point, 6 runs (55 atoms, 4×4×4 k-mesh): 36 to 85 s each on 16 vCPUs (AMD EPYC), summing to 5.9 min.", "Together these used 2.1 vCPU-hours."]}}